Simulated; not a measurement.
{"formula": "C5H5NICl", "space_group": "P-1", "property": "spin–orbit splittings at the band edges", "method": {"name": "r²SCAN with spin–orbit coupling", "program": "dft", "known_error": "In our tests on 11 semiconductors with no atom heavier than tellurium, r²SCAN's split-off energies were typically 5% under the measured ones (in Carrier and Wei, arXiv:cond-mat/0403409), while its gaps are usually too narrow, and its spin splittings have had only one test against measurement (Sakano et al., arXiv:1205.3005)."}, "notes": ["The bands, and so the gap, were made self-consistent with spin–orbit coupling, with no atom moved.", "The crystal has an inversion, which with time reversal keeps every level twofold, so no band's spins are split.", "Coordinates of k are in the reciprocal axes of the conventional cell.", "The remaining notes are on the crystal's structure and ground state.", "With spin–orbit coupling a gap in r²SCAN+rVV10 is usually too narrow, so it needn't be nearer the real one than the gap without."], "caution": "The crystal's structure or ground state is in some doubt; see the notes after the results.", "values": {"r²SCAN_gap_without_the_coupling_eV": 1.75, "r²SCAN_gap_with_the_coupling_eV": 1.56, "valence_top_at": "zone-boundary point k = (0, 0.5, 0)", "conduction_bottom_at": "near k = (0, 0.25, 0.08)", "valence_spin_splitting_meV": 0, "valence_spin_splitting_coefficient_α_eV_Å": 0, "conduction_spin_splitting_meV": 0, "conduction_spin_splitting_coefficient_α_eV_Å": 0}, "structure": {"cell": {"a": 4.967, "b": 8.098, "c": 9.092, "alpha": 82.97, "beta": 75.41, "gamma": 88.39}, "sites": [["C", "2i", 0.0141, 0.1457, 0.2145], ["C", "2i", 0.0115, 0.4676, 0.285], ["C", "2i", 0.1371, 0.5708, 0.8169], ["C", "2i", 0.1315, 0.7327, 0.8539], ["C", "2i", 0.157, 0.3439, 0.3497], ["H", "2i", 0.0269, 0.0169, 0.1932], ["H", "2i", 0.0161, 0.5935, 0.3127], ["H", "2i", 0.2558, 0.475, 0.8666], ["H", "2i", 0.2619, 0.0944, 0.3596], ["H", "2i", 0.2791, 0.3617, 0.43], ["N", "2i", 0.1512, 0.1889, 0.3132], ["I", "2i", 0.4833, 0.8126, 0.3435], ["Cl", "2i", 0.2948, 0.7817, 0.9891]], "relaxed_in": "r²SCAN+rVV10", "starting_structure": "a measured one from the Crystallography Open Database"}, "ground_state": {"method": "r²SCAN+rVV10", "program": "dft", "energy_above_hull_meV_per_atom": 252, "magnetic_order": "none"}, "notes_on_the_results": {"notes": ["Without the coupling, the valence edge at the zone-boundary point k = (0, 0.5, 0) has three levels within 265 meV. With it, the second pair of levels there lies 88 meV lower than the first, and the third 371 meV lower. The closest fit to one threefold level has a split-off energy of 253 meV. That doesn't count as a value, since without the coupling another level lies only 41 meV beyond them, and may be among those pairs.", "Without the coupling, the conduction edge isn't a threefold level that lies clear of the other bands, so it gets no split-off energy.", "The remaining notes are on the crystal's structure and ground state.", "Its volume ends 6% smaller than in the measured structure from which it began. The calculation leaves out thermal and zero-point expansion.", "Another structure of this formula, in space group P-1 too, made of separate C₅H₅NCl and I groups whose atoms are bonded differently, lies 8 meV per atom below the crystal.", "In our tests on crystals of molecules, so narrow a gap in r²SCAN+rVV10 was typically 25 to 40% narrower than HSE06's, which may itself be too narrow."]}, "run_times": {"this_property": ["r²SCAN single point, 2 runs (26 atoms): 5 s (36 k-points) and 18 s (128 k-points) on 16 vCPUs (Intel Xeon).", "r²SCAN single point with band energies, 4 runs (26 atoms, 36 k-points): from 6 s (bands at 16 k-points) to 14 s (bands at 15 k-points) on 16 vCPUs (Intel Xeon), summing to 38 s.", "r²SCAN+SOC single point with band energies (26 atoms, 36 k-points, with a search for the band edges over many further k-points): 19 s on 16 vCPUs (Intel Xeon).", "Together these used 21 vCPU-minutes."]}}